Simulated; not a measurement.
{"formula": "C18H16N2", "space_group": "P2_1/c", "property": "electric field gradients and quadrupole couplings", "method": {"name": "r²SCAN+rVV10", "program": "dft", "known_error": "In our tests on 74 crystals, 83 quadrupole couplings of various elements lay typically 10% from the measured ones, and within 25% four times in five, though small ones can be far off."}, "notes": ["The gradients are for atoms at rest. Vzz is the tensor's principal value of largest size. A coupling is the size of eQVzz/h, for the isotope's tabulated quadrupole moment Q (Stone, IAEA, INDC(NDS)-0833, 2021). A site's number counts its element's sites in the structure's order.", "Our tests had no ²H, and no ¹⁴N in a molecule. Where water or a CH₃, NH₃ or NH₄ group turns, a measured coupling is an average, and can be far smaller.", "The remaining notes are on the crystal's structure and ground state.", "In a crystal of molecules, the gap in r²SCAN+rVV10 was typically 35 to 45% narrower than by G₀W₀ in our tests."], "structure": {"cell": {"a": 6.236, "b": 13.527, "c": 8.235, "beta": 113.61}, "sites": [["C", "4e", 0.0313, 0.1499, 0.4424], ["C", "4e", 0.0855, 0.5848, 0.1966], ["C", "4e", 0.0991, 0.7252, 0.0274], ["C", "4e", 0.1802, 0.0398, 0.8889], ["C", "4e", 0.2376, 0.5314, 0.8282], ["C", "4e", 0.3283, 0.5933, 0.3068], ["C", "4e", 0.3381, 0.7363, 0.1356], ["C", "4e", 0.3872, 0.512, 0.4306], ["C", "4e", 0.4524, 0.672, 0.2744], ["H", "4e", 0.0186, 0.7249, 0.4161], ["H", "4e", 0.1434, 0.106, 0.9459], ["H", "4e", 0.2158, 0.1404, 0.5258], ["H", "4e", 0.2475, 0.6028, 0.7707], ["H", "4e", 0.2915, 0.5407, 0.9706], ["H", "4e", 0.3549, 0.0204, 0.3031], ["H", "4e", 0.3636, 0.1834, 0.1452], ["H", "4e", 0.4349, 0.7038, 0.6089], ["N", "4e", 0.0009, 0.5037, 0.2506]], "relaxed_in": "r²SCAN+rVV10", "starting_structure": "a measured one from the Crystallography Open Database"}, "values": {"sites": {"C1": {"Vzz_1e21_V_per_m2": 2.17, "asymmetry": 0.32}, "C2": {"Vzz_1e21_V_per_m2": -2.36, "asymmetry": 0.01}, "C3": {"Vzz_1e21_V_per_m2": 2.46, "asymmetry": 0.13}, "C4": {"Vzz_1e21_V_per_m2": -2.24, "asymmetry": 0.25}, "C5": {"Vzz_1e21_V_per_m2": 3.43, "asymmetry": 0.06}, "C6": {"Vzz_1e21_V_per_m2": 1.7, "asymmetry": 0.4}, "C7": {"Vzz_1e21_V_per_m2": 2.51, "asymmetry": 0.1}, "C8": {"Vzz_1e21_V_per_m2": 0.78, "asymmetry": 0.74}, "C9": {"Vzz_1e21_V_per_m2": 2.46, "asymmetry": 0.27}, "H1": {"Vzz_1e21_V_per_m2": 2.87, "asymmetry": 0.07, "isotope": "2H", "quadrupole_coupling_size_MHz": 0.199, "highest_NQR_line_MHz": 0.152}, "H2": {"Vzz_1e21_V_per_m2": 2.99, "asymmetry": 0.11, "isotope": "2H", "quadrupole_coupling_size_MHz": 0.207, "highest_NQR_line_MHz": 0.161}, "H3": {"Vzz_1e21_V_per_m2": 2.88, "asymmetry": 0.08, "isotope": "2H", "quadrupole_coupling_size_MHz": 0.199, "highest_NQR_line_MHz": 0.153}, "H4": {"Vzz_1e21_V_per_m2": 2.75, "asymmetry": 0.09, "isotope": "2H", "quadrupole_coupling_size_MHz": 0.19, "highest_NQR_line_MHz": 0.147}, "H5": {"Vzz_1e21_V_per_m2": 2.73, "asymmetry": 0.07, "isotope": "2H", "quadrupole_coupling_size_MHz": 0.189, "highest_NQR_line_MHz": 0.145}, "H6": {"Vzz_1e21_V_per_m2": 2.72, "asymmetry": 0.08, "isotope": "2H", "quadrupole_coupling_size_MHz": 0.188, "highest_NQR_line_MHz": 0.145}, "H7": {"Vzz_1e21_V_per_m2": 2.97, "asymmetry": 0.08, "isotope": "2H", "quadrupole_coupling_size_MHz": 0.205, "highest_NQR_line_MHz": 0.158}, "H8": {"Vzz_1e21_V_per_m2": 2.88, "asymmetry": 0.07, "isotope": "2H", "quadrupole_coupling_size_MHz": 0.199, "highest_NQR_line_MHz": 0.153}, "N": {"Vzz_1e21_V_per_m2": -6.81, "asymmetry": 0.1, "Vzz_axis": "at 90° to its shortest bond (to C)", "isotope": "14N", "quadrupole_coupling_size_MHz": 3.37, "highest_NQR_line_MHz": 2.61}}}, "ground_state": {"method": "r²SCAN+rVV10", "program": "dft", "energy_above_hull_meV_per_atom": 154, "magnetic_order": "none"}, "notes_on_the_results": {"notes": ["Among the atoms of N, Vzz lies along 2 different directions.", "By Löwdin's projections, N's p orbital along the axis of Vzz holds 1.51 electrons, and the two across it 1.18 each on average. These counts move charge from anions to cations, so they compare only between sites with like neighbours, and to about 0.03 electron. In our tests such counts followed large changes of a gradient, but not always those of about 10%."]}, "run_times": {"this_property": ["r²SCAN+rVV10 single point with electric field gradients (72 atoms, 72 k-points): 28 s on 16 vCPUs (Intel Xeon).", "r²SCAN+rVV10 single point (72 atoms, 72 k-points): 45 s on 16 vCPUs (Intel Xeon).", "Together these used 19 vCPU-minutes."]}}